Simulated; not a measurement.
{"series": "Permittivity and gap: rock-salt MgO with 1 M for Mg in 16 formula units, stress-free", "what_changes": "M", "about": "These values are gathered from the members' own records, and the series may have further members that aren't given here. A pair of members is compared in the methods that have both. The methods disagree on it if two put it in opposite orders, each by more than any stated margin, and it's otherwise too close to tell if one is within that margin. Signs are counted likewise. A percentage is null where the mean size is within the margin. Agreement between methods doesn't show that they're right.", "quantities": [{"quantity": "1000 over the mean static permittivity", "methods_and_checks": ["DFT in VASP at 0 K, in small ordered cells, from structures that the learned potential PET-MAD proposed. Each functional has its own relaxations. Of the checks against measurements that bear on such cells, r²SCAN+rVV10 passed 2 and missed 1, as the members' records say. It missed the check of changes with doping and alloying. A doped cell is one arrangement in one shape of cell, either of which can decide the sign of a change. Measured films of about Mg₁₃Be₃O₁₆ have a permittivity of 18 (Lee and others), nearly twice MgO's, which this method misses: r²SCAN+rVV10 gives about 9.6, against MgO's 9.5."], "members": [{"member": "Ba", "r²SCAN+rVV10": 47.3, "PBEsol": 47.7, "LDA": 50.1}, {"member": "Be", "note": "By formal charges, its ions' shifts give a polarisation in µC/cm² of 11.3 in r²SCAN+rVV10, 11 in PBEsol and 10.5 in the LDA.", "r²SCAN+rVV10": 102.0, "PBEsol": 95.5, "LDA": 100.4}, {"member": "Ca", "r²SCAN+rVV10": 95.9, "PBEsol": 90.1, "LDA": 96.7}, {"member": "Cd", "r²SCAN+rVV10": 95.0, "PBEsol": 89.0, "LDA": 95.6}, {"member": "Sr", "r²SCAN+rVV10": 81.8, "PBEsol": 77.0, "LDA": 82.7}, {"member": "Zn", "r²SCAN+rVV10": 100.4, "PBEsol": 93.4, "LDA": 100.3}], "agreement": {"margin": 0.8, "all methods": {"on_each_member's_sign": {"agree": 6, "disagree": 0}, "on_each_pair's_order": {"agree": 14, "disagree": 0, "too_close_to_tell": 1}}, "PBEsol against r²SCAN+rVV10": {"on_each_member's_sign": {"agree": 6, "disagree": 0}, "on_each_pair's_order": {"agree": 15, "disagree": 0}, "mean_difference": -4.95, "mean_absolute_difference_as_percent_of_the_mean_size": 5.8, "mean_absolute_difference_in_changes_between_members_as_percent_of_their_mean_size": 12.8}, "LDA against r²SCAN+rVV10": {"on_each_member's_sign": {"agree": 6, "disagree": 0}, "on_each_pair's_order": {"agree": 14, "disagree": 0, "too_close_to_tell": 1}, "mean_difference": 0.567, "mean_absolute_difference_as_percent_of_the_mean_size": 1.3, "mean_absolute_difference_in_changes_between_members_as_percent_of_their_mean_size": 7.6}}}, {"quantity": "the permittivity between fields of ±1 MV/cm along the most polarisable axis", "methods_and_checks": ["DFT in VASP at 0 K, in small ordered cells, from structures that the learned potential PET-MAD proposed. Each functional has its own relaxations. For such cells it has no check against measurements. A doped cell is one arrangement in one shape of cell, either of which can decide the sign of a change."], "members": [{"member": "Ba", "r²SCAN+rVV10": 21.0, "PBEsol": 20.9, "LDA": 19.9}, {"member": "Be", "r²SCAN+rVV10": 9.8, "PBEsol": 10.5, "LDA": 9.95}, {"member": "Ca", "r²SCAN+rVV10": 10.4, "PBEsol": 11.1, "LDA": 10.3}, {"member": "Cd", "r²SCAN+rVV10": 10.5, "PBEsol": 11.2, "LDA": 10.5}, {"member": "Sr", "r²SCAN+rVV10": 12.2, "PBEsol": 13.0, "LDA": 12.1}, {"member": "Zn", "r²SCAN+rVV10": 9.96, "PBEsol": 10.7, "LDA": 9.96}], "agreement": {"margin": 0.6, "all methods": {"on_each_member's_sign": {"agree": 6, "disagree": 0}, "on_each_pair's_order": {"agree": 9, "disagree": 0, "too_close_to_tell": 6}}, "PBEsol against r²SCAN+rVV10": {"on_each_member's_sign": {"agree": 6, "disagree": 0}, "on_each_pair's_order": {"agree": 10, "disagree": 0, "too_close_to_tell": 5}, "mean_difference": 0.59, "mean_absolute_difference_as_percent_of_the_mean_size": 5.1, "mean_absolute_difference_in_changes_between_members_as_percent_of_their_mean_size": 7.4}, "LDA against r²SCAN+rVV10": {"on_each_member's_sign": {"agree": 6, "disagree": 0}, "on_each_pair's_order": {"agree": 9, "disagree": 0, "too_close_to_tell": 6}, "mean_difference": -0.192, "mean_absolute_difference_as_percent_of_the_mean_size": 2.0, "mean_absolute_difference_in_changes_between_members_as_percent_of_their_mean_size": 10.6}}}, {"quantity": "the gap, in eV", "methods_and_checks": ["DFT in VASP at 0 K, in small ordered cells, from structures that the learned potential PET-MAD proposed. Each functional has its own relaxations, but for the hybrids and any G₀W₀, which are on the r²SCAN+rVV10 structures. Of the checks against measurements that bear on such cells, HSE06 passed 1 and missed none, as the members' records say. A doped cell is one arrangement in one shape of cell, either of which can decide the sign of a change."], "members": [{"member": "Ba", "r²SCAN+rVV10": 4.7, "PBEsol": 3.72, "LDA": 3.98, "HSE06": 5.63, "dielectric-dependent hybrid": 6.83}, {"member": "Be", "r²SCAN+rVV10": 5.59, "PBEsol": 4.53, "LDA": 4.93, "HSE06": 6.52, "dielectric-dependent hybrid": 7.93}, {"member": "Ca", "r²SCAN+rVV10": 5.55, "PBEsol": 4.49, "LDA": 4.87, "HSE06": 6.46, "dielectric-dependent hybrid": 7.8}, {"member": "Cd", "r²SCAN+rVV10": 4.77, "PBEsol": 3.83, "LDA": 4.13, "HSE06": 5.75, "dielectric-dependent hybrid": 7.03}, {"member": "Sr", "r²SCAN+rVV10": 5.27, "PBEsol": 4.24, "LDA": 4.59, "HSE06": 6.17, "dielectric-dependent hybrid": 7.46}, {"member": "Zn", "r²SCAN+rVV10": 5.23, "PBEsol": 4.22, "LDA": 4.57, "HSE06": 6.27, "dielectric-dependent hybrid": 7.62}], "agreement": {"margin": 0.02, "all methods": {"on_each_member's_sign": {"agree": 6, "disagree": 0}, "on_each_pair's_order": {"agree": 14, "disagree": 1}}, "PBEsol against r²SCAN+rVV10": {"on_each_member's_sign": {"agree": 6, "disagree": 0}, "on_each_pair's_order": {"agree": 14, "disagree": 0, "too_close_to_tell": 1}, "mean_difference": -1.01, "mean_absolute_difference_as_percent_of_the_mean_size": 19.5, "mean_absolute_difference_in_changes_between_members_as_percent_of_their_mean_size": 12.6}, "LDA against r²SCAN+rVV10": {"on_each_member's_sign": {"agree": 6, "disagree": 0}, "on_each_pair's_order": {"agree": 14, "disagree": 0, "too_close_to_tell": 1}, "mean_difference": -0.673, "mean_absolute_difference_as_percent_of_the_mean_size": 13.0, "mean_absolute_difference_in_changes_between_members_as_percent_of_their_mean_size": 7.0}, "HSE06 against r²SCAN+rVV10": {"on_each_member's_sign": {"agree": 6, "disagree": 0}, "on_each_pair's_order": {"agree": 14, "disagree": 1}, "mean_difference": 0.948, "mean_absolute_difference_as_percent_of_the_mean_size": 18.3, "mean_absolute_difference_in_changes_between_members_as_percent_of_their_mean_size": 13.3}, "dielectric-dependent hybrid against r²SCAN+rVV10": {"on_each_member's_sign": {"agree": 6, "disagree": 0}, "on_each_pair's_order": {"agree": 14, "disagree": 1}, "mean_difference": 2.26, "mean_absolute_difference_as_percent_of_the_mean_size": 43.6, "mean_absolute_difference_in_changes_between_members_as_percent_of_their_mean_size": 25.8}}}]}